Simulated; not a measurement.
{"formula": "Mg3Hf2", "space_group": "R-3m", "property": "plasma frequency and Fermi velocity", "method": {"name": "r²SCAN", "program": "The DFT code and BoltzTraP2 26.3.1", "known_error": "In our tests on 28 metals, its plasma frequencies missed the measured ones by 13% in the median and were mostly too high, most of all in the magnets Fe and FeSn, at 1.7 and 2.6 times the measured."}, "notes": ["BoltzTraP2 interpolated the bands from 1403 irreducible k-points. The sums over the Fermi surface are at 300 K, without spin–orbit coupling. The plasma frequency is Drude's, unscreened. All electrons are taken to have one mean free path λ, which isn't calculated. Correlations that make electrons heavier are left out."], "values": {"plasma_frequency_eV": 3.8, "rms_fermi_velocity_1e5_m_per_s": 5.83, "resistivity_times_mean_free_path_1e-16_ohm_m2": 21.0, "lowest_plasma_frequency_eV": 3.26, "highest_plasma_frequency_eV": 4.04, "resistivity_times_mean_free_path_along_best_axis_1e-16_ohm_m2": 18.4, "resistivity_times_mean_free_path_along_worst_axis_1e-16_ohm_m2": 29.6}, "structure": {"cell": {"a": 3.194, "c": 38.498}, "sites": [["Mg", "3a", 0, 0, 0], ["Mg", "6c", 0, 0, 0.4007], ["Hf", "6c", 0, 0, 0.1976]], "relaxed_in": "r²SCAN", "starting_structure": "a calculated one from the Alexandria database"}, "ground_state": {"method": "r²SCAN", "program": "dft", "energy_above_hull_meV_per_atom": 39, "magnetic_order": "none"}, "notes_on_the_results": {"notes": ["The plasma frequency is 4.04 eV in the ab plane and 3.26 along c, with a root mean square of 3.80. On their own k-mesh, these sums have 0.37 states per eV and atom at the Fermi level.", "The resistivity times λ is 18.4 × 10⁻¹⁶ Ω m² in the ab plane and 29.6 along c, with a harmonic mean of 21.0."]}, "run_times": {"this_property": ["r²SCAN single point with band energies, 5 runs (5 atoms, 400 k-points): from 10 s (bands at 72 k-points) to 23 s (bands at 320 k-points) on 4 vCPUs (AMD EPYC), summing to 86 s.", "r²SCAN single point with band energies, 2 runs (5 atoms, 400 k-points): 10 s (bands at 512 k-points) and 17 s (bands at 1,403 k-points) on 16 vCPUs (AMD EPYC).", "BoltzTraP2, band interpolation and Boltzmann transport, 4 runs (5 atoms, 3 bands): from 4 s (72 irreducible k-points) to 13 s (1,403 irreducible k-points) on 4 vCPUs (Intel Xeon), summing to 27 s.", "Together these used 15 vCPU-minutes."]}}